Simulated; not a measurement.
{"formula": "RbAg2SbS4", "space_group": "P3_221", "property": "relaxed structure and ground state", "method": {"name": "r²SCANh", "program": "dft", "in_general": "The crystal is relaxed with density functional theory in a plane-wave PAW code, using r²SCANh, a hybrid of r²SCAN with a tenth of exact exchange, with spin. DFT starts from a learned potential's guess (PET-MAD or PET-OMat) where that lies near the starting structure, and from the starting structure too where the guess goes far. A few collinear magnetic orders are tried wherever a moment survives, and the relaxation keeps the starting symmetry unless such an order lowers it. All this is at 0 K, for perfectly ordered crystals, without zero-point energy, spin–orbit coupling, a Hubbard U or long-range dispersion forces. Here r²SCAN relaxes each crystal first and searches its magnetic orders. r²SCANh then relaxes it again on a coarser k-mesh, and its energy is corrected to the usual mesh by the change that r²SCAN shows between the two. That leaves an error of about 2 meV per atom in an insulator, and up to 20 in a metal. Where both functionals give a crystal no moments and a gap of over 0.15 eV, and r²SCAN shows that the coarser mesh displaces its structure, that is corrected in the same way."}, "values": {"volume_Å3_per_atom": 26.89, "density_g_per_cm3": 4.26, "formation_energy_eV_per_atom": -0.526, "band_gap_eV": 1.75, "least_direct_gap_eV": 1.88, "magnetic_order": "none"}, "structure": {"cell": {"a": 6.669, "c": 16.754}, "sites": [["Rb", "3a", 0.4431, 0, "2/3"], ["Ag", "6c", 0.0918, 0.3943, 0.5728], ["Sb", "3b", 0.2796, 0, "1/6"], ["S", "6c", 0.0225, 0.4973, 0.9463], ["S", "6c", 0.0908, 0.7608, 0.5069]], "relaxed_in": "r²SCANh", "starting_structure": "a measured one from the Crystallography Open Database", "before_relaxation": {"space_group": "P3_221", "cell": {"a": 6.63, "c": 16.7}, "sites": [["Rb", "3a", 0.443, 0, "2/3"], ["Ag", "6c", 0.0979, 0.3807, 0.5705], ["Sb", "3b", 0.2782, 0, "1/6"], ["S", "6c", 0.0198, 0.4934, 0.9467], ["S", "6c", 0.0924, 0.7598, 0.5079]]}}, "measured": ["Measured at an unlisted temperature: a = 6.630 Å and c = 16.700 Å (Schimek et al., Journal of Solid State Chemistry, 1996; COD 1509707). The relaxed volume is 1.5% larger. In the measured cell, the relaxed fractional coordinates put every atom within 0.13 Å of its measured place."], "notes_on_the_results": {"notes": ["Relaxed RbAg₂SbS₄: space group P3_221, 24 atoms in the primitive cell, 26.89 Å³ per atom, 4.26 g/cm³", "Neighbours: Rb has 8 S at 3.39 to 3.50 Å. Ag has 4 S at 2.51 to 2.72 Å [AgS₄, with angles of 93 to 142°]. Sb has 4 S (2 at 2.34 and 2 at 2.35 Å) [SbS₄ tetrahedron]. S1 has 1 Sb at 2.34 Å, 2 Ag at 2.52 and 2.72 Å and 2 Rb at 3.44 and 3.50 Å. S2 has 1 Sb at 2.35 Å, 2 Ag at 2.51 and 2.69 Å and 2 Rb at 3.39 and 3.47 Å. The shortest Ag–Sb distance is 3.83 Å and Rb–Ag 3.85 Å.", "DFT ends in this structure both from the starting structure and from a learned potential's guess. Those two relaxations were in r²SCAN, from whose result r²SCANh went on.", "Formation energy: −0.526 eV per atom, from bcc Rb (space group Im-3m), fcc Ag (space group Fm-3m), rhombohedral Sb (space group R-3m) and orthorhombic S₈ (space group Fddd).", "Magnetism: no moments.", "r²SCAN had relaxed the crystal to 26.89 Å³ per atom.", "Band gap (r²SCANh): 1.75 eV, indirect, from A to Γ. At their nearest, the two edges' k-points lie 0.19 Å⁻¹ apart. The least direct gap is 1.88 eV, at a point near k = (0, 0, 0.17). On this structure r²SCAN's gap is 1.13 eV, and its least direct gap is 1.26 eV. Here k is in the reciprocal axes of the conventional cell."]}, "run_times": {"this_calculation": ["r²SCAN single point, 2 runs (24 atoms, 36 k-points, spin-polarised): 10 to 13 s each on 16 vCPUs (AMD EPYC).", "r²SCAN single point, 3 runs (24 atoms): from 17 s (9 k-points) to 54 s (72 k-points) on 4 vCPUs (AMD EPYC), summing to 96 s.", "r²SCAN relaxation (24 atoms, 36 k-points, 5 steps): 12 s on 16 vCPUs (AMD EPYC).", "r²SCAN relaxation (24 atoms, 9 k-points, 4 steps): 12 s on 4 vCPUs (AMD EPYC).", "r²SCANh relaxation (24 atoms, 9 k-points, 5 steps): 73 s on 16 vCPUs (Intel Xeon).", "r²SCAN single point with band energies (24 atoms, 36 k-points, bands at 14 k-points): 17 s on 16 vCPUs (Intel Xeon).", "r²SCAN single point with band energies (24 atoms, 36 k-points, bands at 6 k-points): 38 s on 4 vCPUs (AMD EPYC).", "r²SCANh single point with band energies (24 atoms, 36 k-points, bands at 2 k-points): 96 s on 32 vCPUs (AMD EPYC).", "Together these used 94 vCPU-minutes."]}}